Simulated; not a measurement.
{"formula": "Cs2Ag2Br5", "space_group": "P4/mmm", "property": "relaxed structure and formation energy", "method": {"name": "r²SCAN+rVV10", "program": "dft"}, "notes": ["A learned potential took the relaxation's first steps, and DFT finished it. No distortion of lower symmetry was looked for, except any that an order of spins or orbitals brings, so the crystal may be unstable against one.", "The hull is built from a list of measured and predicted phases of these elements, in the same method. Most of those were relaxed by a learned potential and then loosely by DFT, which in a few left the potential's cell as it was.", "In our tests the cohesive energies of 22 transition metals missed by 0.4 eV per atom on average, and a compound carries its elements' errors in proportion.", "The states at the Fermi level are averaged over about 0.1 eV.", "A label such as Cs1 counts that element's sites, in the structure's order.", "The formation energy is relative to bcc Cs, fcc Ag and solid Br₂.", "Our list of phases has no other structure of this formula, so none was compared."], "caution": "Some of these results are doubtful; see the notes after them.", "structure": {"cell": {"a": 5.311, "c": 10.914}, "sites": [["Cs", "1a", 0, 0, 0], ["Cs", "1b", 0, 0, 0.5], ["Ag", "2h", 0.5, 0.5, 0.2533], ["Br", "1c", 0.5, 0.5, 0], ["Br", "4i", 0, 0.5, 0.277]], "relaxed_in": "r²SCAN+rVV10", "before_relaxation": {"source": "a calculated one from the Alexandria database", "space_group": "P4/mmm", "cell": {"a": 5.37, "c": 11.546}, "sites": [["Cs", "1a", 0, 0, 0], ["Cs", "1b", 0, 0, 0.5], ["Ag", "2h", 0.5, 0.5, 0.2449], ["Br", "1c", 0.5, 0.5, 0], ["Br", "4i", 0, 0.5, 0.2795]]}}, "values": {"formation_energy_eV_per_atom": -1.141, "energy_above_hull_meV_per_atom": 29, "cohesive_energy_eV_per_atom": 2.84, "band_gap_eV": 0.0, "states_at_fermi_level_per_eV_per_atom": 0.22, "unenhanced_sommerfeld_coefficient_mJ_per_K2_per_mol_of_atoms": 0.53, "density_g_per_cm3": 4.75, "volume_Å3_per_atom": 34.21, "magnetic_order": "none", "dimensions_of_bonding": 3, "is_polar": false, "nearest_neighbours_Å": {"Ag–Br": 2.67, "Cs–Br": 3.6}, "neighbours": {"Cs1": "12 Br (4 at 3.76 and 8 at 4.02 Å) [CsBr₁₂ cuboctahedron]", "Cs2": "8 Br at 3.60 Å [distorted CsBr₈ cube]", "Ag": "5 Br (4 at 2.67 and 1 at 2.76 Å) [AgBr₅ square pyramid]", "Br1": "2 Ag at 2.76 Å (180° apart) and 4 Cs at 3.76 Å", "Br2": "2 Ag at 2.67 Å (169° apart) and 4 Cs (2 at 3.60 and 2 at 4.02 Å)"}, "lowest_mixture_of_other_formulas": [{"formula": "CsAgBr3", "space_group": "Pm-3m", "share_of_atoms": 0.556, "formation_energy_eV_per_atom": -1.103, "structure_is_from": "the Materials Project"}, {"formula": "CsAgBr2", "space_group": "Cmcm", "share_of_atoms": 0.444, "formation_energy_eV_per_atom": -1.254, "structure_is_from": "the Materials Project"}], "energy_above_that_mixture_meV_per_atom": 29}, "notes_on_the_results": {"notes": ["Through its 5 Br, Ag shares corners with 5 Ag (Ag–Br–Ag 169 to 180°). That count leaves out Cs.", "The relaxed crystal is itself among the listed phases, one from Alexandria.", "No lower state came from starting with parallel or opposed spins.", "By the formula's charges, there are holes on its Ag or its anions, which r²SCAN+rVV10 may spread too far. So the real crystal may have moments or a gap, as most other salts with such holes do in our calculations."], "on_the_method": {"known_error": "On compounds with a large volume per atom in our tests, it missed measured formation enthalpies by 0.06 eV per atom and volumes by 1.7% on average. Its competing phases and elements may have used any of our builds. Put on one zero, their energies agreed within 0.13 meV per atom in nine of ten, but about one magnetic run in fifty ended in another state."}}, "run_times": {"relaxation_and_ground_state": ["The learned potential PET-MAD, first guess at the structure, which DFT may not use (9 atoms): 18 s on 4 vCPUs (AMD EPYC).", "r²SCAN+rVV10 single point, 10 runs: from 9 s (9 atoms, 64 k-points, light settings) to 24 s (18 atoms, 32 k-points, spin-polarised, light settings) on 4 vCPUs (Intel Xeon), summing to 3.1 min.", "r²SCAN+rVV10 relaxation (9 atoms, 128 k-points, 6 steps): 12 s on 16 vCPUs (Intel Xeon).", "r²SCAN+rVV10 single point with band energies (9 atoms, 144 k-points, bands at 91 k-points): 12 s on 16 vCPUs (Intel Xeon).", "Together these used 20 vCPU-minutes."]}}